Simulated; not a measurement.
{"material": "amorphous Si₈₇B₁₃ oxynitride with 23% N", "nominal_atomic_percent": {"B": 4.75, "N": 14.59, "O": 48.85, "Si": 31.8}, "how_its_cells_were_made": "The learned potential PET-MAD-S 1.6 cooled 6 melts of about 101 atoms (starting temperature 4400 to 4500 K) at 120 K/ps, with its pressure corrected to DFT's, to 45% of their starting temperature, and then to 300 K in a few ps. VASP, in r²SCAN+rVV10 without spin, then relaxed each glass's atoms and volume at 0 K. Springs kept the hot anions from pairing. So fast a quench leaves more disorder than a real glass has, and the composition may really crystallise or unmix.", "caution": "Some of these results are doubtful; see the notes after them.", "cell": "Number 6 of 6. One cell's values scatter about the glass's.", "atoms_in_the_cell": {"B": 5, "N": 15, "O": 49, "Si": 32}, "structure": {"method": "A learned potential's quench, last relaxed in r²SCAN+rVV10 by our DFT code.", "cubic_cell_side_angstrom": 11.283, "positions_angstrom": {"B": [[0.88, 8.89, 7.63], [0.65, 6.87, 1.51], [1.1, 0.4, 1.36], [3.23, 9.83, 8.28], [7.38, 8.83, 10.61]], "N": [[10.03, 1.52, 8.1], [4.09, 6.77, 6.35], [0.07, 8.18, 1.84], [4.63, 3.18, 3.75], [3.61, 5.41, 2.24], [0.41, 10.77, 0.5], [9.67, 2.96, 5.57], [7.03, 5.56, 9.01], [4.54, 2.96, 1.0], [3.6, 8.5, 3.98], [7.41, 3.23, 4.03], [8.58, 8.52, 2.83], [9.05, 3.89, 2.25], [6.99, 9.65, 0.23], [4.98, 0.36, 10.99]], "O": [[3.94, 2.31, 9.66], [4.67, 4.63, 7.93], [10.95, 3.51, 0.26], [1.5, 0.13, 2.66], [3.87, 11.1, 3.69], [10.63, 10.11, 3.55], [6.05, 9.67, 3.63], [10.24, 7.4, 4.27], [2.24, 6.21, 4.52], [3.31, 11.02, 8.94], [7.82, 1.07, 6.69], [10.33, 0.37, 5.65], [8.22, 10.77, 4.4], [2.49, 1.69, 4.75], [6.09, 0.52, 1.84], [1.54, 10.7, 5.15], [0.08, 9.89, 7.16], [2.07, 9.12, 8.23], [7.67, 8.16, 5.09], [2.25, 3.82, 11.01], [1.24, 1.03, 7.24], [7.84, 8.03, 9.72], [10.62, 5.54, 6.45], [7.02, 2.87, 8.57], [0.4, 3.51, 7.51], [4.67, 6.98, 9.02], [4.55, 9.64, 1.59], [0.83, 5.91, 2.42], [3.25, 4.03, 5.88], [6.25, 4.73, 2.06], [0.46, 7.63, 7.44], [1.88, 3.84, 3.62], [9.15, 4.25, 8.01], [9.0, 7.17, 7.63], [5.62, 0.75, 8.28], [4.73, 4.77, 10.47], [4.34, 9.27, 7.69], [1.43, 1.68, 0.95], [9.64, 1.41, 3.37], [9.72, 5.86, 0.33], [7.97, 5.85, 3.78], [10.55, 8.37, 10.61], [5.73, 2.33, 6.17], [0.92, 6.63, 0.17], [10.77, 6.1, 9.19], [6.47, 7.76, 7.45], [0.93, 2.04, 9.68], [8.48, 3.81, 10.66], [5.76, 4.81, 5.53]], "Si": [[5.94, 3.3, 4.88], [7.59, 7.07, 8.39], [10.29, 8.58, 3.1], [4.85, 7.74, 7.58], [3.36, 7.26, 4.89], [5.7, 10.46, 0.8], [4.47, 9.66, 3.24], [9.37, 1.53, 6.63], [10.77, 6.7, 10.67], [3.05, 3.17, 4.5], [2.36, 0.27, 4.01], [5.2, 1.48, 0.93], [0.58, 11.17, 6.35], [6.56, 1.78, 7.45], [10.52, 6.61, 7.66], [1.02, 2.75, 11.11], [4.4, 5.04, 6.4], [7.55, 9.36, 3.95], [7.59, 4.54, 2.91], [10.29, 4.01, 6.84], [9.7, 11.28, 4.12], [8.6, 7.26, 4.09], [5.3, 5.48, 9.16], [4.7, 4.2, 2.31], [4.46, 0.78, 9.41], [0.31, 2.02, 8.2], [7.98, 4.08, 9.11], [9.55, 4.23, 0.59], [3.8, 3.49, 10.79], [9.09, 2.87, 3.87], [11.27, 9.25, 0.5], [2.2, 5.35, 3.08]]}}, "density": {"method": "The volume that VASP's r²SCAN+rVV10 gave after the learned potential's quench.", "known_error": "It was 4% from the measured density (root mean square) in 45 oxide glasses and dense films.", "g_per_cm3": 2.25}, "thermal_conductivity": {"method": "Calculated by the harmonic theory of Allen and Feldman, in r²SCAN+rVV10 without spin, by our plane-wave PAW DFT code. That relaxed the cell's atoms again at its volume, to 0.003 eV/Å, and found its force constants by perturbation theory, at 500 eV and Γ. They were interpolated to 4×4×4 wavevectors, with the long-ranged forces of the Born charges. A mode's diffusivity sums its couplings to the others by the heat flux, and we gave that sum's delta function a Gaussian's standard deviation of 1.6 meV, which is four spacings of the lower half of the modes. The modes have Bose–Einstein statistics, and the structure is frozen at every temperature. Anharmonicity, the long free paths of sound waves, any electrons' heat and a film's interfaces are left out.", "known_error": "It usually reads low, and it failed its check on films. For about 55 bulk oxide glasses at room temperature, it gave a median 0.8 of the measured value, and 0.65 to 1.1 for eight in ten. About a quarter of those were measured as diffusivities, which we multiplied by our own heat capacities. For 19 oxide and nitride films the median was 0.8 too, but that range was 0.5 to 1.6, and it predicted the changes between one laboratory's films no better than assuming none. In–Zn and In–Ga–Zn oxides read 0.45 to 0.75, and no oxide of Hf or Zr could be checked. Other temperatures are nearly unchecked, and the cold values can be much lower still, as Si₃N₄'s was at 100 K.", "cautions": ["Some of these results are doubtful; see the notes after them."], "at_300_k_w_per_m_k": 0.813, "along_x_y_and_z_at_300_k_w_per_m_k": [0.751, 0.967, 0.721], "by_temperature_w_per_m_k": {"100 K": 0.391, "150 K": 0.549, "200 K": 0.663, "250 K": 0.748, "300 K": 0.813, "400 K": 0.904, "500 K": 0.963, "600 K": 1.0}, "notes_on_the_results": {"cautions": ["In this cell, some interpolated modes away from Γ are imaginary, and are left out."]}}, "dielectric_response": {"method": "Perturbation theory in r²SCAN+rVV10 by our DFT code, on a shifted 2×2×2 mesh, with the ions' part from the harmonic modes at Γ. One soft mode can dominate that part in a cell.", "known_error": "These weren't themselves checked against measurements. In 356 oxide cells both constants were a median 2% above those of a method in VASP, whose static constant erred by about 25% against measured oxides. That one was 1.6 to 1.8 times too high for five of nine films with much La or Zr, and only 0.4 to 0.6 of the four highest measured constants, those of Nb₂O₅, SrTa₂O₆, LaLuO₃ and a bismuth borate.", "electronic_dielectric_constant": 2.47, "static_dielectric_constant": 4.41, "mean_born_charges_e": {"B": 2.24, "N": -1.89, "O": -1.66, "Si": 3.09}}, "notes_on_the_results": {"caution": ["In this cell, as last relaxed in r²SCAN+rVV10 by our DFT code, boron has only two neighbours within 2 Å at 1 of 5 sites. The learned potential's fast quench often leaves such atoms, which a real glass needn't have. In r²SCAN+rVV10, cells with them typically have a harmonic mode at 1,800 to 2,100 cm⁻¹, which cells without them lack."]}, "run_times": ["r²SCAN+rVV10 relaxation, perturbation theory with a field and Allen–Feldman sums in our DFT code (101 atoms): 434 s on 16 vCPUs (AMD EPYC)."]}